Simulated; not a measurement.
{"formula": "CeAl2", "space_group": "Fd-3m", "property": "Bader charges", "method": {"name": "r²SCAN, with Bader's analysis of the density", "program": "our DFT code", "known_error": "In our tests on over 100 crystals, our DFT code's and VASP's mean charges of an element differed by 0.01 e in the median, and by about 0.3 e at most, in perchlorates, where our DFT code's match a calculation with all the electrons."}, "notes": ["A Bader charge is not an oxidation state: in a salt it's usually smaller, and in an alloy it also counts how the atoms share the space.", "Our own script averages the atoms' charges, and gives any maximum of the density on a bond between two like atoms of a non-metal or metalloid to those atoms.", "Electrons between the atoms, as in an electride, count as an atom's unless the density has a maximum there.", "The remaining notes are on the crystal's structure and ground state.", "r²SCAN leaves the 4f electron of trivalent Ce at the Fermi level, which can make an insulator a metal. A partly filled 4f shell has several states in r²SCAN, and a calculation can end in one that is up to 0.1 eV per atom above the lowest.", "r²SCAN can give a metal moments that are too large, or that the real one lacks, and can choose the wrong order."], "caution": "The crystal's structure or ground state is in some doubt; see the notes after the results.", "values": {"mean_charges_e": {"Ce": 1.04, "Al": -0.52}, "mean_basin_volumes_Å3": {"Ce": 22.5, "Al": 20.6}}, "structure": {"origin_choice": 2, "cell": {"a": 7.99}, "sites": [["Ce", "8a", 0.125, 0.125, 0.125], ["Al", "16d", 0.5, 0.5, 0.5]], "relaxed_in": "r²SCAN", "starting_structure": "a measured one from the Crystallography Open Database"}, "ground_state": {"method": "r²SCAN", "program": "our DFT code", "energy_above_hull_meV_per_atom": 0, "magnetic_order": "ferromagnetic", "kind_of_order_is_decided_in_this_method": false}, "notes_on_the_results": {"notes": ["The remaining notes are on the crystal's structure and ground state.", "The magnetic order is undecided, since an order that lay near or below parallel spins in rougher runs has no final run on this structure.", "A distortion to a lower symmetry strains the crystal by up to 0.6%, which is averaged out in the structure that is given."]}, "run_times": {"this_property": ["Our DFT code, r²SCAN single point with Bader charges (24 atoms, 180 k-points, spin-polarised): 2.1 min on 16 vCPUs (AMD EPYC)."]}}